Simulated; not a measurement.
{"title": "A matched pair for the selective deposition of HfO₂: HfCl₄, with SiMe₂(tBu)(NMe₂) as the inhibitor, on Ru(0001) and on HfO₂", "precursor": "HfCl₄ [hafnium tetrachloride]", "inhibitor": "SiMe₂(tBu)(NMe₂) [(tert-butyl)(dimethylamino)dimethylsilane]", "series": ["Selective deposition: HfCl₄ [hafnium tetrachloride], after each inhibitor, on two surfaces. The first is bare Ru(0001), and the second is amorphous HfO₂ with 6.7 OH per nm²"], "method": "Plane-wave PAW DFT, on periodic slabs. Learned potentials quenched any glass and proposed the poses and paths, and r²SCAN+rVV10 refined the lowest, so it gives the structures, bond lengths and charges. The other functionals' energies are single points on those structures, with hybrids only where the slab has a gap. A lower pose or path may exist, and only a few sorts of first reaction were searched. On a layer those were up to three sorts at what is left of the surface, and one attack on the inhibitor.", "known_errors": "Such calculations failed our test of whether they predict a measured selectivity. A kinetic rule, which we fixed beforehand, turned their energies into a call of growth on one surface, on the other, or with no selectivity. It was right for 22 of 50 published cases (44%), where always saying “no selectivity” is right for 25. Of the 25 selective cases it got 6 and had 3 backwards, and it called 9 of the other 25 selective. Where all the functionals agreed it was right for 19 of 38. On 24 further cases it got 11, as does that same guess. This tests the slabs, the energies and that rule together, and says nothing of any one energy's accuracy. The simpler comparisons of rates that are given here weren't tested themselves, and neither they nor the methods' agreement should be read as a forecast of whether or where a film grows. Each surface is one small, ideal patch, which is taken to stay as it is. A rate is that of the most reactive site that was found, however scarce, so a face with few such sites can seem as reactive as one with many. Steps, grain boundaries, dirt, later reactions, the precursor's decomposition in the gas and the growth of nuclei are left out, so a ratio of first steps' rates isn't a film's selectivity. This method's transition states missed our check against measurements: r²SCAN+rVV10 put 18 of 19, mostly of small molecules on silicon and metals, lower against the gas than experiments do, and was off by 0.38 eV on average (76% of their mean size, or 3.7 decades in a rate at 250 °C), and rev-vdW-DF2 by 0.30 eV (59%). A second check judged r²SCAN+rVV10's mean errors by pass marks that we fixed beforehand. Its measurements are mostly of small molecules, and its desorptions mostly of weakly bound ones, near 200 K. The 55 free-energy barriers to desorption from metals were 22% off, mostly too high, which passes, but is no better than guessing one value for all (rev-vdW-DF2 was 30% off, mostly too low, and misses). Without Au and Ag r²SCAN+rVV10's error is 32%, which would miss. The 31 on bare oxides and graphite were 18% off, which passes (rev-vdW-DF2 was 29% off, and misses). The 20 prefactors of desorption were 1.5 decades off, mostly too high, which only just passes, but is no better than guessing one value for all. The 16 free-energy barriers to a first reaction on metals were 26% off, mostly too low, which misses (rev-vdW-DF2 was 26% off, mostly too low, and misses). The 14 free-energy barriers to a layer's decomposition on metals were 51% off, mostly too high, which misses, and is no better than guessing one value for all (rev-vdW-DF2 was 50% off, and misses). The worst was four times too high, in a perfect layer that left its fragments no free site, and 3 more layers gave no value. The 10 chances that a precursor reacts at a collision were 4.2 decades off, too high in 8, which misses, and is no better than guessing one value for all (rev-vdW-DF2 was 4.0 decades off, too high in 8, and misses). About half of those references are our estimates from the dose that saturates a face, whereas the calculation is for its best site. The 12 chances that H₂ or CH₄ reacts at a collision with a metal were 1.6 decades off, too high in 12, which passes (rev-vdW-DF2 was 1.0 decades off, too high in 10, and passes). The 43 full layers' densities were 27% off, which misses. On metals the outcome was right for 42 of 43 molecules that react on heating, and 18 of 27 that leave whole, which misses. Another 5 of its slowest cases hadn't ended. No rate was checked for a precursor of Mo, Ru or Hf, on a native oxide, or for any precursor on a layer.", "definitions": "Energies are electronic ones, in eV, with no zero-point term. A binding energy, a top and a reaction energy count from the surface and the molecule apart, and are negative where they lie lower. A reaction's top is its highest saddle, or what stands in for one, and its products may lie higher still. Its barrier is that top above the whole molecule's bound state, as it's given. No barrier was searched between that state and the gas or a path's start, so the desorption barrier is taken as the binding's size. A reaction's values are those of the site where its path was followed, and its product may lie lower at another. A table of the fastest reaction's rates takes each method's own fastest at each temperature. But on a layer each reaction's way in from the gas was followed too, and gives the top where it's the harder step. A layer's loss counts from the intact layer, with any co-reactant apart. It's that of one of the better-held molecules, so a weaker one may go sooner, and the last ones later. A method that has no value for it is given r²SCAN+rVV10's in the fates. Those and the uptakes are a freshly dosed layer's, before any co-reactant. A star marks what is bound to the surface, and ·H a molecule or ligand that has taken up a hydrogen.", "rates": {"about": "Rates are by transition-state theory, from each named method's energies on r²SCAN+rVV10's structures, with a value for each temperature. The spread is the range of the methods' logarithms. rev-vdW-DF2 and optB88-vdW are close kin, so their agreement shows little. Gases are ideal, with their translation, rigid rotation, symmetry number and spin. Calculated vibrations are r²SCAN+rVV10's harmonic ones, of the whole molecule and of the surface's light atoms that it engages. A small imaginary one counts as real, and any under 50 cm⁻¹ is raised to that. Vibrations from the clean face are r²SCAN+rVV10's harmonic ones for the same sort of state without the inhibitor, so they leave out any entropy that crowding takes. Estimated vibrations come from a rule of ours, which turns a gas's rigid motions into soft vibrations and is fitted to calculated ones, so their prefactors are only typical ones. On 919 calculated states, most of them outside that fit, it misses the free energy's thermal part by 12% on average (about 13-fold in a rate at 280 °C), and by far more with bulky ligands, so it's shifted to match a like calculated state where there is one. Every site is taken to cover 0.2 nm², to match the calculated one, to ignore its neighbours and to trap each molecule that strikes it while it's empty. Desorption follows from that by detailed balance. “At once” marks a constant over kT/h, about 10¹³ s⁻¹, where this theory fails and no spread is given. A reaction's rate is how fast an unreacted site is converted for good, if that were its only reaction. A product can fall back until its by-product leaves, or until a further step uses it up, which is assumed to take a second. Only the time that a site spends unreacted is counted, so a rate can exceed that step's. An H atom that splits off an arriving molecule on a metal is assumed not to return. The rate includes the wait for a molecule, so it can't exceed the collisions, and methods that all reach that limit may still differ on the barrier. Tunnelling, other conformers and a weakly bound molecule's free gliding are left out, so the spread isn't the whole error. These are single steps on an ideal face, and not rates of growth.", "celsius": [150, 250, 350], "pressures_Pa": {"precursor": 10, "inhibitor": 100}}, "surfaces": {"Ru(0001)": {"is": "bare Ru(0001)", "work_function_eV": {"r²SCAN+rVV10": 5.15}}, "HfO₂": {"is": "amorphous HfO₂ with 6.7 OH per nm²", "note": "This is one patch of 1.2 nm² of one glass, whose sites differ from each other and from other patches'.", "slab's_band_edges_from_the_vacuum_eV": {"r²SCAN+rVV10": {"highest_filled": -5.69, "lowest_empty": -1.4}, "HSE06-D3(BJ)": {"highest_filled": -6.39, "lowest_empty": -1.07}}}}, "precursor_on_the_clean_surfaces": {"Ru(0001)": {"cell": "1.01 nm², 64 atoms before the gas, 3×3 k-points and 510 eV", "whole_molecule": {"held_by": "4 bonds between its Hf and the face's Ru and 3 bonds between its Cl and the face's Ru", "shortest_distances_Å": {"its Hf to the face's Ru": 2.54, "its Cl to the face's Ru": 2.45}, "its_most_stretched_bond": "Hf–Cl, by 10%", "bader_charge_of_the_bound_molecule_e": -0.32, "binding_energy_eV": {"r²SCAN+rVV10": -2.91, "rev-vdW-DF2": -2.4, "optB88-vdW": -2.38, "spread": "0.53 eV (18%)"}, "vibrations": "calculated", "desorption": {"log10_prefactor_per_second_at_250_C": 17.1, "log10_rate_constant_per_second": {"r²SCAN+rVV10": [-16.3, -9.9, -5.6], "rev-vdW-DF2": [-10.2, -5.0, -1.4], "optB88-vdW": [-9.9, -4.7, -1.2], "spread": [6.4, 5.2, 4.4]}}}, "fastest_reaction_by_r²SCAN+rVV10_at_250_C": {"equation": "HfCl₄ → HfCl₃* + Cl*", "doubts": ["Some of these results are doubtful; see the notes after them."], "sort": "scission of its Hf–Cl bond", "lengths_at_its_top_Å": {"Hf–Cl, parting": 4.21}, "bader_charge_of_the_gas's_atoms_at_its_end_e": -0.28, "reaction_energy_eV": {"r²SCAN+rVV10": -2.92, "rev-vdW-DF2": -2.41, "optB88-vdW": -2.32, "spread": "0.60 eV (21%)"}, "vibrations": "calculated", "log10_prefactor_per_second_at_250_C": 12.7, "notes_on_the_results": {"doubts": ["By r²SCAN+rVV10 at 250 °C its product mostly falls back, so its rate rests on the assumed further step, and would be higher if that is quicker, as when its parts move apart on the metal or one of them desorbs.", "Its saddle is very loose, or another motion's."]}}}, "HfO₂": {"cell": "1.19 nm², 105 atoms before the gas, 1×1 k-points and 540 eV", "whole_molecule": {"held_by": "2 bonds between its Hf and the face's O, 1 bond between its Cl and the face's Hf and 2 hydrogen bonds between its Cl and the face's H", "shortest_distances_Å": {"its Hf to the face's O": 2.13, "its Cl to the face's Hf": 2.75, "its Cl to the face's H": 2.24}, "its_most_stretched_bond": "Hf–Cl, by 9%", "bader_charge_of_the_bound_molecule_e": -0.12, "binding_energy_eV": {"r²SCAN+rVV10": -2.85, "rev-vdW-DF2": -2.36, "optB88-vdW": -2.59, "HSE06-D3(BJ)": -3.03, "ωB97M-V": -3.01, "spread": "0.67 eV (24%)"}, "vibrations": "calculated", "desorption": {"log10_prefactor_per_second_at_250_C": 17.6, "log10_rate_constant_per_second": {"r²SCAN+rVV10": [-15.0, -8.7, -4.5], "rev-vdW-DF2": [-9.2, -4.1, -0.6], "optB88-vdW": [-11.9, -6.3, -2.5], "HSE06-D3(BJ)": [-17.2, -10.5, -6.0], "ωB97M-V": [-16.9, -10.3, -5.9], "spread": [8.0, 6.4, 5.4]}}}, "fastest_reaction_by_r²SCAN+rVV10_at_250_C": {"equation": "O–H* + HfCl₄ → O–HfCl₃* + HCl", "sort": "exchange of its Cl with the face's O–H", "lengths_at_its_top_Å": {"O–H, parting": 1.39, "H–Cl, forming": 1.43, "Hf–O, forming": 1.88}, "reaction_energy_with_the_by_product_in_the_gas_eV": {"r²SCAN+rVV10": -1.53, "rev-vdW-DF2": -1.23, "optB88-vdW": -1.38, "HSE06-D3(BJ)": -1.68, "ωB97M-V": -1.65, "spread": "0.45 eV (29%)"}, "desorption_barrier_of_the_by_product_eV": {"r²SCAN+rVV10": 0.39, "rev-vdW-DF2": 0.37, "optB88-vdW": 0.41, "HSE06-D3(BJ)": 0.42, "ωB97M-V": 0.34, "spread": "0.08 eV (21%)"}, "vibrations": "calculated", "log10_prefactor_per_second_at_250_C": 12.5}, "other_reactions": [{"equation": "HfCl₄ → HfCl₃* + Cl*", "r²SCAN+rVV10": {"reaction_energy_eV": -2.65}, "notes_on_the_results": {"doubts": ["At 250 °C its product mostly falls back."]}}]}}, "inhibitor_on_the_clean_surfaces": {"Ru(0001)": {"cell": "1.01 nm², 64 atoms before the gas, 3×3 k-points and 510 eV", "whole_molecule": {"held_by": "1 bond between its N and the face's Ru", "shortest_distances_Å": {"its N to the face's Ru": 2.41}, "its_most_stretched_bond": "Si–N, by 5%", "bader_charge_of_the_bound_molecule_e": 0.03, "binding_energy_eV": {"r²SCAN+rVV10": -1.36, "rev-vdW-DF2": -0.98, "optB88-vdW": -1.03, "spread": "0.38 eV (28%)"}, "vibrations": "calculated", "desorption": {"log10_prefactor_per_second_at_250_C": 19.8, "log10_rate_constant_per_second": {"r²SCAN+rVV10": [3.9, 7.0, 9.0], "rev-vdW-DF2": [8.5, 10.7, 12.2], "optB88-vdW": [7.9, 10.2, 11.7], "spread": [4.6, 3.7, 3.2]}}}, "fastest_reaction_by_r²SCAN+rVV10_at_250_C": {"equation": "SiMe₂(tBu)(NMe₂) → C₈H₂₀NSi* + H*, by C–H scission", "doubts": ["Some of these results are doubtful; see the notes after them."], "sort": "scission of one of its C–H bonds", "lengths_at_its_top_Å": {"C–H, parting": 1.43}, "bader_charge_of_the_gas's_atoms_at_its_end_e": -0.6, "reaction_energy_eV": {"r²SCAN+rVV10": -2.22, "rev-vdW-DF2": -1.76, "optB88-vdW": -1.65, "spread": "0.57 eV (26%)"}, "vibrations": "calculated", "log10_prefactor_per_second_at_250_C": 12.6, "notes_on_the_results": {"doubts": ["Its reaction energy is that of a lower form of the product, to which no way was calculated."]}}, "other_reactions": [{"equation": "SiMe₂(tBu)(NMe₂) → SiMe₂(tBu)* + NMe₂*", "doubts": ["Some of these results are doubtful; see the notes after them."], "r²SCAN+rVV10": {"reaction_energy_eV": -2.34}, "notes_on_the_results": {"doubts": ["On its path the molecule comes near its periodic image, so the values include that contact.", "A path with a saddle 1.21 eV lower was passed over, for its poorer product or its other stages.", "Its reaction energy is that of a lower form of the product, to which no way was calculated."]}}]}, "HfO₂": {"cell": "1.19 nm², 105 atoms before the gas, 1×1 k-points and 540 eV", "whole_molecule": {"held_by": "1 hydrogen bond between its N and the face's H", "shortest_distances_Å": {"its N to the face's H": 1.84}, "bader_charge_of_the_bound_molecule_e": 0.05, "binding_energy_eV": {"r²SCAN+rVV10": -1.19, "rev-vdW-DF2": -0.97, "optB88-vdW": -1.27, "HSE06-D3(BJ)": -1.33, "ωB97M-V": -1.23, "spread": "0.36 eV (30%)"}, "vibrations": "calculated", "desorption": {"log10_prefactor_per_second_at_250_C": 19.3, "log10_rate_constant_per_second": {"r²SCAN+rVV10": [6.5, 8.9, 10.6], "rev-vdW-DF2": [9.0, 11.0, 12.3], "optB88-vdW": [5.5, 8.2, 10.0], "HSE06-D3(BJ)": [4.8, 7.6, 9.5], "ωB97M-V": [6.0, 8.6, 10.3], "spread": [4.2, 3.4, 2.8]}}}, "fastest_reaction_by_r²SCAN+rVV10_at_250_C": {"equation": "O–H* + SiMe₂(tBu)(NMe₂) → O–SiMe₂(tBu)* + HNMe₂", "sort": "exchange of its NMe₂ with the face's O–H", "lengths_at_its_top_Å": {"O–H, parting": 1.9, "H–N, forming": 1.02, "Si–O, forming": 2.26}, "reaction_energy_with_the_by_product_in_the_gas_eV": {"r²SCAN+rVV10": -1.01, "rev-vdW-DF2": -0.83, "optB88-vdW": -1.03, "HSE06-D3(BJ)": -1.13, "ωB97M-V": -1.04, "spread": "0.30 eV (30%)"}, "desorption_barrier_of_the_by_product_eV": {"r²SCAN+rVV10": 0.38, "rev-vdW-DF2": 0.33, "optB88-vdW": 0.47, "HSE06-D3(BJ)": 0.4, "ωB97M-V": 0.41, "spread": "0.14 eV (37%)"}, "vibrations": "calculated", "log10_prefactor_per_second_at_250_C": 11.0}, "other_reactions": [{"equation": "SiMe₂(tBu)(NMe₂) → SiMe₂(tBu)* + NMe₂*, with further changes of bonds", "doubts": ["Its top is the highest structure on the lowest way through all that DFT's search calculated, and may be no true saddle."], "r²SCAN+rVV10": {"reaction_energy_eV": -2.36}, "notes_on_the_results": {"doubts": ["Bonds other than its own changed too, and the energies include that."]}}]}}, "inhibitor_layers": {"Ru(0001)": {"form": "a layer of SiC₈H₂₀N from SiMe₂(tBu)(NMe₂), held by C–Ru and N–Ru bonds (SiMe₂(tBu)(NMe₂) → SiC₈H₂₀N* + ½ H₂)", "molecules_in_the_cell": 3, "molecules_per_nm2": 1.9, "height_Å": 6.8, "bonds_to_the_face": {"C–Ru": {"for_each_molecule": 2.0, "mean_Å": 2.25}, "N–Ru": {"for_each_molecule": 1.0, "mean_Å": 2.37}}, "share_of_the_face_hidden_from_above": 0.89, "widest_opening_from_above_Å": 1.7, "widest_opening_with_one_missing_Å": 6.9, "energy_of_adding_the_first_eV": {"r²SCAN+rVV10": -1.62, "rev-vdW-DF2": -1.28, "optB88-vdW": -1.25, "spread": "0.37 eV (23%)"}, "loss_by_heat": {"equation": "C₈H₂₀NSi* → CH₂* + C₇H₁₈NSi*", "doubts": ["Only the scission of one of each molecule's Si–C bonds was searched. Its other bonds may part far sooner.", "Some of these results are doubtful; see the notes after them."], "reaction_energy_eV": {"r²SCAN+rVV10": 0.22, "rev-vdW-DF2": 0.26, "optB88-vdW": 0.34, "spread": "0.12 eV (55%)"}, "vibrations": "calculated and estimated", "log10_rate_of_crossing_its_top_per_molecule_per_second": {"r²SCAN+rVV10": [7.0, 8.2, 8.9], "rev-vdW-DF2": [7.2, 8.3, 9.0], "optB88-vdW": [6.6, 7.8, 8.7], "spread": [0.6, 0.5, 0.3]}, "notes_on_the_results": {"doubts": ["By r²SCAN+rVV10 at 250 °C its product mostly falls back, so its rate of crossing is an upper limit on its decomposing by this path.", "In C₈H₂₀NSi* → CH₂* + C₇H₁₈NSi* nothing was followed to the gas. Its products lie where the path ended, which may be far above their lowest places. So the molecule may decompose nearly as fast as it crosses that top."]}}}, "HfO₂": {"form": "a layer of SiC₆H₁₅ from SiMe₂(tBu)(NMe₂), held by Si–O bonds, in place of some of the face's H (SiMe₂(tBu)(NMe₂) + H* → SiC₆H₁₅* + C₂H₇N)", "molecules_in_the_cell": 2, "molecules_per_nm2": 1.7, "height_Å": 4.2, "bonds_to_the_face": {"Si–O": {"for_each_molecule": 1.0, "mean_Å": 1.65}}, "share_of_the_face_hidden_from_above": 0.67, "widest_opening_from_above_Å": 3.1, "widest_opening_with_one_missing_Å": 8.2, "face's_protons_left_in_the_cell": {"O–H": 6}, "energy_of_adding_the_first_eV": {"r²SCAN+rVV10": -1.1, "rev-vdW-DF2": -0.94, "optB88-vdW": -1.08, "HSE06-D3(BJ)": -1.16, "ωB97M-V": -1.1, "spread": "0.22 eV (20%)"}, "notes_on_the_results": {"doubts": ["By r²SCAN+rVV10 this form wouldn't be taken up in 100 s at 100 Pa and then stay for a second, between 100 and 300 °C, so the layer may not form."]}}}, "precursor_on_a_full_layer": {"Ru(0001)": {"note": "These take the layer as given, though r²SCAN+rVV10 doesn't show it to stay at 150 or 250 or 350 °C.", "cell": "1.57 nm², with 190 atoms in the slab and its layer, 2×2 k-points and a cutoff of 510 eV", "doubts": ["Some of these results are doubtful; see the notes after them."], "whole_molecule": {"held_by": "no bond or hydrogen bond, going by distances", "shortest_distances_Å": {"its Cl to an inhibitor's H": 2.92}, "height_of_its_Hf_above_the_undisturbed_layer's_highest_heavy_atom_Å": 1.1, "bader_charge_of_the_bound_molecule_e": -0.02, "binding_energy_eV": {"r²SCAN+rVV10": -0.49, "rev-vdW-DF2": -0.43, "optB88-vdW": -0.64, "spread": "0.21 eV (43%)"}, "vibrations": "estimated", "desorption": {"log10_prefactor_per_second_at_250_C": 16.5, "log10_rate_constant_per_second": {"r²SCAN+rVV10": [12.0, 12.9, "at once"], "rev-vdW-DF2": [12.7, "at once", "at once"], "optB88-vdW": [10.2, 11.4, 12.2], "spread": [2.5, null, null]}}}, "notes_on_the_results": {"doubts": ["The whole precursor also has a lower state between the inhibitors. In r²SCAN+rVV10 it lies at -1.16 eV from the gas, and a held structure on that way in at +0.68. The rates don't wait in it, and so may be too high where it's cool."]}}, "HfO₂": "It wasn't calculated, since this layer isn't shown to stay at any of these temperatures, by any of the methods."}, "precursor_on_a_layer_with_one_molecule_missing": {"Ru(0001)": {"note": "These take the layer as given, though r²SCAN+rVV10 doesn't show it to stay at 150 or 250 or 350 °C.", "cell": "1.57 nm², with 160 atoms in the slab and its layer, 2×2 k-points and a cutoff of 510 eV", "not_searched": ["No further reaction was searched, since in the learned potential the precursor reacts freely with the face itself."], "whole_molecule": {"held_by": "bonding of its Hf to the face's Ru and bonding of its Cl to the face's Ru", "shortest_distances_Å": {"its Cl to the face's Ru": 2.48, "its Hf to the face's Ru": 2.52}, "height_of_its_Hf_above_the_undisturbed_layer's_highest_heavy_atom_Å": -3.5, "bader_charge_of_the_bound_molecule_e": -0.52, "binding_energy_eV": {"r²SCAN+rVV10": -3.18, "rev-vdW-DF2": -2.67, "optB88-vdW": -2.74, "spread": "0.51 eV (16%)"}, "vibrations": "estimated", "desorption": {"log10_prefactor_per_second_at_250_C": 17.6, "log10_rate_constant_per_second": {"r²SCAN+rVV10": [-19.6, -12.5, -7.7], "rev-vdW-DF2": [-13.4, -7.5, -3.5], "optB88-vdW": [-14.3, -8.2, -4.1], "spread": [6.2, 5.0, 4.2]}}}, "other_reactions": [{"equation": "HfCl₄ → its products* (Hf–Cl parted)", "doubts": ["Some of these results are doubtful; see the notes after them."], "r²SCAN+rVV10": {"reaction_energy_eV": -2.94}, "notes_on_the_results": {"doubts": ["No barrier was found.", "At 250 °C its product mostly falls back.", "That nothing hinders its way from the gas is the learned potential's finding alone."]}}]}, "HfO₂": "It wasn't calculated, since this layer isn't shown to stay at any of these temperatures, by any of the methods."}, "comparison": {"about": "These are calculated steps on ideal slabs, and no forecast of whether or where a film grows, even where the methods agree. A rule that we built on such steps called 22 of 50 published cases of selective deposition rightly (44%), where always saying “no selectivity” gets 25. What follows comes from the same states as the rates above. The precursor's uptake is how often an empty site gains it for at least a second. Where the bound molecule stays that long, every collision is assumed to count, less any that a calculated saddle before that state turns back. Otherwise it's the collisions times the chance of its likeliest reaction that leaves its central atom there. It has a range where a product can fall back or carry that atom off, or where the whole molecule, if it ignored its neighbours, would fill most sites but leaves within a second, as the further step that uses that state up takes a second or no time. Where r²SCAN+rVV10 has a by-product leave within that second, its calculated exit is the further step, and gives no range. By our own criterion the inhibitor stays where a lone molecule takes the layer's form within 100 s at 100 Pa, and then can't return to the gas within a second. A form that loses an H to a metal, or an acidic one to a bare metallic nitride's N or a metal's adsorbed O (whose hop to the metal is assumed), stays instead unless it's over 0.2 eV uphill in free energy, with that H adsorbed or gone as H₂ at 0.1 Pa, and always where we lack the H's energy. The layer is then taken to be complete, unless heat removes one of its molecules, or takes one over the top of a scission on a metal (other than a β hydrogen's), within a second, which may only thin it, and the precursor then has no rate. Nor has it where a form that wouldn't last crosses such a top, or loses one of two fragments other than H, sooner than it returns to the gas. Otherwise, where no form stays the surface is taken to be clean, though a few molecules may still break there, and where only another form does, whose layer wasn't calculated, the precursor has no rate. A layer is full by our own cut-off on what a further molecule gains, and a missing molecule's site is as it was before the inhibitor came. Further bonds, cross-links and reactions of a molecule's leftover ligands are left out, and only a few sorts of loss were searched. A form that has given off a by-product is assumed not to return, though on a hydroxylated oxide it might, by taking a neighbouring OH's proton.", "the_inhibitor's_fate": {"Ru(0001)": {"note": "These leave out a possible way of decomposing, which wasn't searched.", "r²SCAN+rVV10": ["thins or decomposes", "thins or decomposes", "thins or decomposes"], "rev-vdW-DF2": ["thins or decomposes", "thins or decomposes", "thins or decomposes"], "optB88-vdW": ["thins or decomposes", "thins or decomposes", "thins or decomposes"]}, "HfO₂": {"r²SCAN+rVV10": ["reacts too slowly to stay", "reacts too slowly to stay", "reacts too slowly to stay"], "rev-vdW-DF2": ["reacts too slowly to stay", "reacts too slowly to stay", "reacts too slowly to stay"], "optB88-vdW": ["reacts too slowly to stay", "reacts too slowly to stay", "reacts too slowly to stay"], "HSE06-D3(BJ)": ["reacts too slowly to stay", "reacts too slowly to stay", "reacts too slowly to stay"], "ωB97M-V": ["reacts too slowly to stay", "reacts too slowly to stay", "reacts too slowly to stay"]}}, "log10_of_the_precursor's_uptake_on_Ru(0001)_over_that_on_HfO₂": {"without the inhibitor": {"r²SCAN+rVV10": [0.0, 0.0, 0.0], "rev-vdW-DF2": [0.0, 0.0, 0.0], "optB88-vdW": [0.0, 0.0, 0.0], "spread": [0.0, 0.0, 0.0]}}, "at_250_C": {"the inhibitor": "By r²SCAN+rVV10, on Ru(0001) the inhibitor thins or decomposes, and on HfO₂ it reacts too slowly to stay. On Ru(0001) heat breaks up a better-held molecule of the layer in very roughly 10^-8 s (C₈H₂₀NSi* → CH₂* + C₇H₁₈NSi*, +0.2 eV), though its fragments may rejoin. What that leaves can differ from the calculated gap.", "without the inhibitor": "By r²SCAN+rVV10, on Ru(0001) the precursor binds by 2.9 eV and stays, and is assumed to be taken up at every collision, which is an upper limit, as any barrier on its way in is left out. On HfO₂ the precursor binds by 2.8 eV and stays, and is assumed to be taken up at every collision, which is an upper limit, as any barrier on its way in is left out. Its calculated uptake is within tenfold on the two by all 3 methods. It's over 1 s⁻¹ on both by all 3 methods."}}}